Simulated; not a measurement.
{"formula": "Yb7Al5Ge8", "space_group": "C2/m", "property": "relaxed structure and formation energy", "method": {"name": "r²SCAN", "program": "dft", "known_error": "On alloys and other crystals with few anions or none in our tests, it missed measured formation enthalpies by 0.05 eV per atom and volumes by 1.5% on average. Its competing phases and elements may have used any of our builds. Put on one zero, their energies agreed within 0.13 meV per atom in nine of ten, but about one magnetic run in fifty ended in another state."}, "notes": ["A learned potential took the relaxation's first steps, and DFT finished it. No distortion of lower symmetry was looked for, except any that an order of spins or orbitals brings, so the crystal may be unstable against one.", "The hull is built from a list of measured and predicted phases of these elements, in the same method. Most of those were relaxed by a learned potential and then loosely by DFT, which in a few left the potential's cell as it was.", "The states at the Fermi level are averaged over about 0.1 eV.", "A label such as Yb1 counts that element's sites, in the structure's order.", "The formation energy is relative to fcc Yb, fcc Al and diamond Ge.", "Our list of phases has no other structure of this formula, so none was compared.", "r²SCAN binds trivalent Yb too weakly, by about 0.6 eV for each Yb atom beyond its usual error, and divalent YbCl₂ by 0.4, in our tests against measurement. It also puts Yb's filled 4f levels too high, which narrows the gap of a compound of divalent Yb or closes it."], "values": {"formation_energy_eV_per_atom": -0.669, "energy_above_hull_meV_per_atom": 0, "cohesive_energy_eV_per_atom": 3.83, "band_gap_eV": 0.0, "states_at_fermi_level_per_eV_per_atom": 0.54, "unenhanced_sommerfeld_coefficient_mJ_per_K2_per_mol_of_atoms": 1.28, "density_g_per_cm3": 7.59, "volume_Å3_per_atom": 21.09, "magnetic_order": "none", "formation_energy_with_spin_orbit_eV_per_atom": -0.678, "band_gap_with_spin_orbit_eV": 0.0, "states_at_fermi_level_with_spin_orbit_per_eV_per_atom": null, "dimensions_of_bonding": 3, "is_polar": false, "nearest_neighbours_Å": {"Ge–Ge": 2.53, "Al–Ge": 2.54, "Yb–Ge": 2.9}, "neighbours": {"Yb1": "6 Ge (4 at 2.92 and 2 at 2.98 Å), 4 Al at 3.40 Å and 2 Yb at 3.57 Å", "Yb2": "6 Ge (2 at 2.99, 2 at 3.06 and 2 at 3.10 Å), 5 Al (2 at 3.13, 1 at 3.26 and 2 at 3.33 Å) and 4 Yb at 3.59 to 3.77 Å [1 more Ge at 3.69 Å]", "Yb3": "5 Ge (2 at 2.90, 2 at 2.94 and 1 at 3.05 Å), 5 Al (1 at 3.28, 2 at 3.29 and 2 at 3.30 Å) and 2 Yb at 3.59 and 3.61 Å", "Yb4": "7 Ge (4 at 3.01, 1 at 3.07 and 2 at 3.24 Å), 3 Al (1 at 3.26 and 2 at 3.41 Å) and 2 Yb at 3.57 and 3.67 Å", "Al1": "4 Ge (2 at 2.78 and 2 at 2.95 Å) and 8 Yb (4 at 3.29 and 4 at 3.33 Å)", "Al2": "4 Ge (1 at 2.56, 1 at 2.57 and 2 at 2.64 Å), 2 Al at 3.15 Å and 6 Yb at 3.26 to 3.41 Å", "Al3": "4 Ge (2 at 2.54, 1 at 2.58 and 1 at 2.66 Å), 5 Yb (2 at 3.13, 1 at 3.26 and 2 at 3.40 Å) and 2 Al at 3.15 Å", "Ge1": "3 Al (2 at 2.54 and 1 at 2.56 Å) and 4 Yb (1 at 2.98, 2 at 3.01 and 1 at 3.07 Å)", "Ge2": "4 Al (2 at 2.64, 1 at 2.66 and 1 at 2.95 Å) and 5 Yb (2 at 2.94, 1 at 3.05 and 2 at 3.10 Å)", "Ge3": "1 Ge at 2.53 Å, 2 Al at 2.57 and 2.78 Å and 6 Yb (2 at 2.90, 2 at 2.99 and 2 at 3.24 Å)", "Ge4": "1 Ge at 2.53 Å, 1 Al at 2.58 Å (Ge–Ge–Al 109°) and 6 Yb (2 at 2.92, 2 at 3.01 and 2 at 3.06 Å)"}, "lowest_mixture_of_other_formulas": [{"formula": "Yb2AlGe2", "space_group": "P4/mbm", "share_of_atoms": 0.75, "formation_energy_eV_per_atom": -0.71, "structure_is_by_analogy": true}, {"formula": "YbAl2Ge2", "space_group": "P-3m1", "share_of_atoms": 0.25, "formation_energy_eV_per_atom": -0.499, "structure_is_from": "the Materials Project"}], "energy_above_that_mixture_meV_per_atom": -12}, "structure": {"cell": {"a": 15.831, "b": 4.239, "c": 12.631, "beta": 95.74}, "sites": [["Yb", "2a", 0, 0, 0], ["Yb", "4i", 0.018, 0, 0.2999], ["Yb", "4i", 0.1589, 0, 0.5433], ["Yb", "4i", 0.1874, 0, 0.8639], ["Al", "2d", 0, 0.5, 0.5], ["Al", "4i", 0.224, 0, 0.305], ["Al", "4i", 0.3885, 0, 0.8282], ["Ge", "4i", 0.177, 0, 0.1054], ["Ge", "4i", 0.3484, 0, 0.6182], ["Ge", "4i", 0.3871, 0, 0.3164], ["Ge", "4i", 0.4482, 0, 0.139]], "relaxed_in": "r²SCAN", "before_relaxation": {"source": "a calculated one from the Materials Project", "space_group": "C2/m", "cell": {"a": 16.068, "b": 4.258, "c": 12.857, "beta": 95.68}, "sites": [["Yb", "2a", 0, 0, 0], ["Yb", "4i", 0.0175, 0, 0.2984], ["Yb", "4i", 0.1599, 0, 0.5424], ["Yb", "4i", 0.1887, 0, 0.8663], ["Al", "2d", 0, 0.5, 0.5], ["Al", "4i", 0.224, 0, 0.3016], ["Al", "4i", 0.3911, 0, 0.829], ["Ge", "4i", 0.176, 0, 0.1054], ["Ge", "4i", 0.3482, 0, 0.62], ["Ge", "4i", 0.3871, 0, 0.3159], ["Ge", "4i", 0.4465, 0, 0.1408]]}}, "notes_on_the_results": {"notes": ["The values with spin–orbit coupling rest on a further run, with no atom moved. All the others leave it out. The states vary steeply with energy near the Fermi level, so their average can be far from the density at that level itself.", "The relaxed crystal is itself among the listed phases, one from the Materials Project, and the Materials Project or the COD lists a sample in its space group.", "No lower state came from starting with parallel or opposed spins. The first, coarse run had moments, which died in the relaxation."]}, "run_times": {"relaxation_and_ground_state": ["r²SCAN single point (20 atoms, 24 k-points, spin-polarised): 33 s on 4 vCPUs (AMD EPYC).", "r²SCAN single point, 11 runs: from 10 s (20 atoms, 96 k-points, light settings) to 1.9 min (40 atoms, 48 k-points, spin-polarised, light settings) on 16 vCPUs, summing to 7.5 min.", "r²SCAN relaxation, 2 runs (20 atoms, 96 k-points, spin-polarised, 7 steps): 71 to 75 s each on 16 vCPUs (AMD EPYC).", "r²SCAN single point with band energies (20 atoms, 108 k-points, bands at 201 k-points): 51 s on 16 vCPUs (AMD EPYC).", "r²SCAN single point with density of states (20 atoms, 60 k-points, 480-point k-mesh for the density of states): 30 s on 16 vCPUs (AMD EPYC).", "r²SCAN+SOC single point with density of states (20 atoms, 60 k-points, 480-point k-mesh for the density of states): 1.8 min on 16 vCPUs (AMD EPYC).", "Together these used 3.5 vCPU-hours."]}}